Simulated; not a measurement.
{"formula": "C6H8CuIN2", "space_group": "P2_1/c", "property": "refractive index and optical absorption", "method": {"name": "r²SCAN+rVV10 by independent particles, moved to HSE06's gap, without excitons, local fields, phonons or spin–orbit coupling", "program": "dft", "known_error": "In our tests on 54 crystals with direct gaps over 1.2 eV, it missed the refractive index measured below the gap by 3% on average, while Abbe numbers were about a quarter too high, and absorption near the edge was often only half the measured."}, "notes": ["Local fields would lower the index and the absorption most for light polarised perpendicular to its chains. If p, d or f levels of I form a band edge, spin–orbit coupling mixes them, which can brighten a weak or forbidden transition, though not one that parity forbids, and can shrink the spread between polarisations.", "The onsets share the error of HSE06's gap. In our tests on 80 compounds of Cu or Ag, HSE06 missed the measured gap by 0.35 eV on average, and was usually too narrow.", "The remaining notes are on the crystal's structure and ground state.", "Another structure of this formula may hold other molecules, as an isomer does, and then isn't a form of the same compound.", "r²SCAN binds monovalent Cu in halides too weakly against divalent Cu and the metal, by 0.3 to 0.5 eV for each Cu atom in our tests against measurement. So it makes the real CuCl, CuBr and CuI unstable, and halides with less Cu too stable.", "r²SCAN+rVV10 puts Cu's and Ag's filled d levels too high, so such a compound's gap is typically 0.6 to 1.1 eV too narrow, and can close."], "caution": "Some of these results are doubtful; see the notes after them.", "structure": {"cell": {"a": 4.001, "b": 26.951, "c": 7.487, "beta": 95.84}, "sites": [["N", "4e", 0.215, 0.0878, 0.3027], ["N", "4e", 0.2532, 0.1811, 0.1473], ["H", "4e", 0.084, 0.1688, 0.7923], ["H", "4e", 0.0915, 0.5681, 0.4259], ["H", "4e", 0.219, 0.622, 0.6788], ["H", "4e", 0.2323, 0.699, -0.0205], ["H", "4e", 0.2859, 0.6841, 0.6097], ["H", "4e", 0.4316, 0.2399, 0.4557], ["H", "4e", 0.2449, 0.7317, 0.1858], ["H", "4e", 0.5251, 0.1158, 0.5167], ["Cu", "4e", 0.2251, 0.0188, 0.405], ["C", "4e", 0.0552, 0.0979, 0.1411], ["C", "4e", 0.0765, 0.1445, 0.0623], ["C", "4e", 0.0974, 0.6551, 0.6195], ["C", "4e", 0.3936, 0.1245, 0.3865], ["C", "4e", 0.4113, 0.1714, 0.3099], ["C", "4e", 0.3968, 0.7126, 0.0941], ["I", "4e", 0.305, 0.0284, 0.7517]], "relaxed_in": "r²SCAN+rVV10", "starting_structure": "a measured one from the Crystallography Open Database"}, "values": {"refractive_index_at_long_wavelengths": 1.9, "electronic_permittivity": 3.6, "refractive_index_at_589_nm": 2.02, "refractive_index_at_589_nm_by_polarisation": {"at 20° from a": 1.83, "at 25° from c": 2.1, "along b": 2.11}, "birefringence_at_long_wavelengths": 0.23, "birefringence_at_589_nm": 0.276, "abbe_number": null, "onset_of_direct_absorption_at_1_per_μm_eV": 2.32, "onset_above_band_gap_eV": 0.55, "onset_of_direct_absorption_at_10_per_μm_eV": 3.02, "direct_absorption_at_589_nm_per_μm": 0, "efficiency_of_an_ideal_solar_cell_0.5_μm_thick_by_direct_absorption_percent": 11.2}, "ground_state": {"method": "r²SCAN+rVV10", "program": "dft", "energy_above_hull_meV_per_atom": 181, "magnetic_order": "none"}, "notes_on_the_results": {"notes": ["Every transition is moved up by 0.90 eV, which makes the least direct gap 2.23 eV, as in HSE06. The band gap in HSE06 is 1.78 eV, and without phonons nothing is absorbed between the two.", "The transition across r²SCAN+rVV10's least direct gap, at Γ, is forbidden or nearly so: its Kane energy 2|p|²/m is under 0.01 eV. The first transition at that point whose mean Kane energy is 1 eV or more lies 1.67 eV higher.", "Some polarisation reaches 1 per μm at 2.30 eV, and at 2.53 eV all of them do, a spread of 0.23 eV. The first polarisation lies at 34° from c and the last nearly perpendicular to the bc plane, 60° apart.", "Up to 9 eV, the mean ε₂, smoothed by 0.1 eV, has 6 peaks, of which the lowest in energy and the most prominent are 1.1 at 3.0 eV, 1.3 at 3.4 eV, 4.8 at 6.2 eV and 4.3 at 7.9 eV.", "The mean index rises by 0.1351 from 656 to 486 nm, for an Abbe number of 7.5, which doesn't count, since the crystal absorbs at or near those wavelengths.", "Sunlight (AM1.5G) offers 20.3 mA/cm² above the band gap of 1.78 eV, of which a film 500 nm thick on a mirror, with no reflection at its front, absorbs 8.3 by direct transitions. With only the radiative loss of a perfect absorber with that gap, a film's efficiency would be 11.2%. With so indirect a gap a real film also absorbs with a phonon's help, as silicon does, and could be far more efficient.", "Spin–orbit coupling, which is left out, narrows the least direct gap by 0.08 eV, and may move the onsets by as much.", "The remaining notes are on the crystal's structure and ground state.", "Its volume ends 7% smaller than in the measured structure from which it began. The calculation leaves out thermal and zero-point expansion.", "Another structure of this formula, a measured one (COD 7040838) in space group P2_1/c too but with its atoms arranged differently, lies 8 meV per atom below the crystal."]}, "run_times": {"this_property": ["HSE06 single point with band energies (72 atoms, 12 k-points, bands at 6 k-points): 40 s on 32 vCPUs (AMD EPYC).", "r²SCAN+rVV10 single point with independent-particle optics (72 atoms, 42 k-points, 342 bands, k·p interpolation between the k-points): 89 s on 16 vCPUs (AMD EPYC).", "r²SCAN+rVV10 single point with independent-particle optics (72 atoms, 42 k-points, 1 k-point for the optics, 88 empty bands): 71 s on 16 vCPUs (AMD EPYC).", "Together these used 64 vCPU-minutes."]}}